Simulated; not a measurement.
{"formula": "Cs5BiMo4O16", "space_group": "C2/c", "property": "Bader charges", "method": {"name": "r²SCAN, with Bader's analysis of the density", "program": "our DFT code", "known_error": "In our tests on over 100 crystals, our DFT code's and VASP's mean charges of an element differed by 0.01 e in the median, and by about 0.3 e at most, in perchlorates, where our DFT code's match a calculation with all the electrons."}, "notes": ["Sites are numbered by element in the order of the structure's list, and are given only where an element's atoms differ by 0.05 e or more.", "A Bader charge is not an oxidation state: in a salt it's usually smaller, and in an alloy it also counts how the atoms share the space.", "Our own script averages the atoms' charges, and gives any maximum of the density on a bond between two like atoms of a non-metal or metalloid to those atoms.", "The values leave out spin–orbit coupling.", "The remaining notes are on the crystal's structure and ground state.", "With spin–orbit coupling a gap in r²SCAN is usually too narrow, so it needn't be nearer the real one than the gap without."], "caution": "The crystal's structure or ground state is in some doubt; see the notes after the results.", "structure": {"cell": {"a": 8.393, "b": 25.449, "c": 10.475, "beta": 109.98}, "sites": [["Cs", "4e", 0, 0.0606, 0.25], ["Cs", "8f", 0.1106, 0.4405, 0.9434], ["Cs", "8f", 0.121, 0.1879, 0.948], ["Bi", "4e", 0, 0.3043, 0.25], ["Mo", "8f", 0.2094, 0.3122, 0.6386], ["Mo", "8f", 0.2247, 0.0725, 0.6468], ["O", "8f", 0.0027, 0.0753, 0.5799], ["O", "8f", 0.0268, 0.31, 0.4829], ["O", "8f", 0.1084, 0.1792, 0.4024], ["O", "8f", 0.1918, 0.363, 0.7453], ["O", "8f", 0.1893, 0.3658, 0.2648], ["O", "8f", 0.1996, 0.4388, 0.4862], ["O", "8f", 0.2119, 0.4809, 0.2419], ["O", "8f", 0.2284, 0.2511, 0.727]], "relaxed_in": "r²SCAN", "starting_structure": "a calculated one from the Materials Project"}, "values": {"mean_charges_e": {"Cs": 0.9, "Bi": 2.08, "Mo": 2.67, "O": -1.08}, "charges_of_unlike_sites_e": {"O1": -1.06, "O2": -1.15, "O3": -1.02, "O4": -1.04, "O5": -1.17, "O6": -1.03, "O7": -1.05, "O8": -1.12}, "mean_basin_volumes_Å3": {"Cs": 34.0, "Bi": 18.8, "Mo": 11.4, "O": 18.2}}, "ground_state": {"method": "r²SCAN", "program": "our DFT code", "energy_above_hull_meV_per_atom": 0, "magnetic_order": "none"}, "notes_on_the_results": {"notes": ["The remaining notes are on the crystal's structure and ground state.", "The ground state's band edges weren't searched for again with spin–orbit coupling, so its gap with that may be too wide.", "Without spin–orbit coupling, a wide gap in r²SCAN of an oxide of Bi is typically within about 10% of the measured edge of absorption."]}, "run_times": {"this_property": ["Our DFT code, r²SCAN single point with Bader charges (52 atoms, 40 k-points): 47 s on 16 vCPUs (AMD EPYC)."]}}